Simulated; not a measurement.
{"formula": "ZrCo4B4", "space_group": "P4_2/n", "property": "plasma frequency and Fermi velocity", "method": {"name": "r²SCAN", "program": "The DFT code and BoltzTraP2 26.3.1", "known_error": "In our tests on 28 metals, its plasma frequencies missed the measured ones by 13% in the median and were mostly too high, most of all in the magnets Fe and FeSn, at 1.7 and 2.6 times the measured."}, "notes": ["BoltzTraP2 interpolated the bands from 2112 irreducible k-points. The sums over the Fermi surface are at 300 K, without spin–orbit coupling. The plasma frequency is Drude's, unscreened. All electrons are taken to have one mean free path λ, which isn't calculated. Correlations that make electrons heavier are left out.", "These are the figures of the magnetic order that is given, and can change much with that order.", "The remaining notes are on the crystal's structure and ground state.", "r²SCAN puts the magnetic metals Cr, Fe and Co too low in energy beside many of their compounds, so one that has been made can seem unstable, most of all where that element is among its competing phases.", "r²SCAN can give a metal moments that are too large, or that the real one lacks, and can choose the wrong order."], "structure": {"origin_choice": 2, "cell": {"a": 4.94, "c": 6.796}, "sites": [["Zr", "2a", 0.25, 0.25, 0.25], ["Co", "8g", 0.0015, 0.2289, 0.6156], ["B", "8g", 0.073, 0.7677, 0.0866]], "relaxed_in": "r²SCAN", "starting_structure": "a calculated one from the Alexandria database"}, "values": {"plasma_frequency_eV": 1.36, "rms_fermi_velocity_1e5_m_per_s": 1.81, "resistivity_times_mean_free_path_1e-16_ohm_m2": 54.5, "lowest_plasma_frequency_eV": 1.13, "highest_plasma_frequency_eV": 1.47, "resistivity_times_mean_free_path_along_best_axis_1e-16_ohm_m2": 49.8, "resistivity_times_mean_free_path_along_worst_axis_1e-16_ohm_m2": 67.5}, "ground_state": {"method": "r²SCAN", "program": "dft", "energy_above_hull_meV_per_atom": 31, "magnetic_order": "antiferromagnetic"}, "notes_on_the_results": {"notes": ["The plasma frequency is 1.47 eV in the ab plane and 1.13 along c, with a root mean square of 1.36. On their own k-mesh, these sums have 0.20 states per eV and atom at the Fermi level.", "The resistivity times λ is 49.8 × 10⁻¹⁶ Ω m² in the ab plane and 67.5 along c, with a harmonic mean of 54.5.", "The remaining notes are on the crystal's structure and ground state.", "The crystal's relaxation began in space group P4_2/nmc with 18 atoms in the primitive cell, and didn't keep that symmetry.", "Against the structure on which the magnetic orders were first compared, the lowest one's relaxation shifts atoms by up to 0.11 Å."]}, "run_times": {"this_property": ["r²SCAN single point with band energies, 23 runs (36 atoms, 245 k-points, spin-polarised): from 61 s (bands at 39 k-points) to 2.4 min (bands at 264 k-points) on 16 vCPUs (AMD EPYC), summing to 42 min.", "BoltzTraP2, band interpolation and Boltzmann transport, 5 runs (36 atoms, 22 bands): from 6 s (92 irreducible k-points) to 44 s (2,112 irreducible k-points) on 4 vCPUs (AMD EPYC), summing to 73 s.", "Together these used 11 vCPU-hours."]}}